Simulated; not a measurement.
{"formula": "ZnSe0.255S0.745", "space_group": "F-43m", "property": "random alloy", "of": {"alloy": "ZnSe1-xSx", "x": 0.745}, "method": {"name": "r²SCAN on a special quasirandom cell of 110 atoms, at 0 K and without the entropy of mixing; the gap is HSE06's without spin–orbit coupling, self-consistent on one k-point, plus what a dense mesh adds in the end members, and with degenerate band edges averaged", "program": "The DFT code, and icet 4.0 for the arrangement", "known_error": "In our tests on 14 alloys of tetrahedral semiconductors, the gap (with spin–orbit coupling, where that was calculated) was on average 0.2 eV narrower than the measured one (mostly at low temperature); outside the nitrides the bowing was on average 0.1 eV off, and usually too small; and six alloys' interaction parameters lay on average 0.03 eV from those fitted to phase diagrams, usually above."}, "notes": ["The distances are means over each shared site's 4 nearest atoms.", "The formation energy is relative to hcp Zn, orthorhombic S₈ and trigonal Se.", "Our list of phases has no other structure of this formula, so none was compared."], "values": {"band_gap_eV": 3.05, "band_gap_with_spin_orbit_eV": 2.99, "gap_type": "direct", "valence_top_at": "Γ", "conduction_bottom_at": "Γ", "bowing_at_this_x_eV": 0.44, "bowing_with_spin_orbit_eV": 0.51, "end_members_gaps_in_this_structure_eV": {"ZnSe": 2.42, "ZnS": 3.38}, "mixing_energy_meV_per_atom": 6.3, "interaction_parameter_eV_per_shared_site": 0.066, "formation_energy_eV_per_atom": -0.942, "density_g_per_cm3": 4.47, "volume_Å3_per_atom": 20.33, "volume_above_vegards_law_percent": -0.1, "mean_nearest_neighbour_distances_Å": {"Zn–Se": 2.43, "Zn–S": 2.34}}, "structure": {"cell": {"a": 5.458}, "sites": [["Zn", "4a", 0, 0, 0], [{"Se": 0.255, "S": 0.745}, "4c", 0.25, 0.25, 0.25]], "relaxed_in": "r²SCAN", "starting_structure": "one between the relaxed ZnSe and ZnS, both begun in the structure of ZnSe, which is a measured one from the Crystallography Open Database"}, "ground_state": {"method": "r²SCAN", "program": "dft", "energy_above_hull_meV_per_atom": 6}, "notes_on_the_results": {"notes": ["The gap with spin–orbit coupling is HSE06's, less the 0.06 eV that the coupling takes from r²SCAN's gap in this cell.", "The structure is the supercell's average, in ZnSe's symmetry, and the atoms lie up to 0.14 Å from its sites. A learned potential took the relaxation's first steps, and DFT finished it."]}, "run_times": {"this_property": ["r²SCAN single point, 6 runs (2 atoms): from 1 s (9×9×9 k-mesh) to 11 s (440 k-points) on 4 vCPUs, summing to 21 s.", "r²SCAN relaxation, 2 runs (2 atoms, 6×6×6 k-mesh): 3 s (3 steps) and 4 s (2 steps) on 4 vCPUs (Intel Xeon).", "r²SCAN relaxation (110 atoms, 2×2×2 k-mesh, 4 steps): 8.6 min on 16 vCPUs (AMD EPYC).", "r²SCAN single point with band energies, 6 runs (2 atoms): from 1 s (6×6×6 k-mesh, bands at 2 k-points) to 5 s (55 k-points, bands at 1 k-point) on 4 vCPUs, summing to 15 s.", "r²SCAN single point with band energies (110 atoms, 1 k-point, bands at 1 k-point): 63 s on 16 vCPUs (AMD EPYC).", "The learned potential PET-MAD, first guess at the structure, which DFT may not use (2 atoms): 10 s on 4 vCPUs (Intel Xeon).", "The learned potential PET-MAD, relaxations of the shaken end members, with the choice of their supercell (110 atoms): 51 s on 4 vCPUs (Intel Xeon).", "HSE06 single point with band energies, 4 runs (2 atoms, bands at 1 k-point): from 4 s to 12 s (both of those: 6×6×6 k-mesh) on 16 vCPUs (AMD EPYC), summing to 30 s.", "icet and the learned potential PET-MAD, search for a special quasirandom structure, and its relaxation to start DFT from (110 atoms): 31 s on 4 vCPUs (Intel Xeon).", "r²SCAN+SOC single point with band energies, 2 runs (2 atoms, 55 k-points, bands at 1 k-point): 5 to 10 s each on 4 vCPUs.", "r²SCAN+SOC single point with band energies (110 atoms, 1 k-point, bands at 1 k-point): 56 min on 16 vCPUs (AMD EPYC).", "HSE06 single point with unfolded bands (110 atoms, 1 k-point, bands at 1 k-point): 6.8 min on 32 vCPUs (AMD EPYC).", "Together these used 21 vCPU-hours.", "Its runs, timed or not, include those on its pure end members."]}}